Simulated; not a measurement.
{"formula": "K5CuO2S", "space_group": "P4/mmm", "property": "refractive index and optical absorption", "method": {"name": "r²SCAN+rVV10 by independent particles, moved to HSE06's gap, without excitons, local fields, phonons or spin–orbit coupling", "program": "dft", "known_error": "In our tests on 54 crystals with direct gaps over 1.2 eV, it missed the refractive index measured below the gap by 3% on average, while Abbe numbers were about a quarter too high, and absorption near the edge was often only half the measured."}, "notes": ["The onsets share the error of HSE06's gap. In our tests on 80 compounds of Cu or Ag, HSE06 missed the measured gap by 0.35 eV on average, and was usually too narrow.", "The remaining notes are on the crystal's structure and ground state.", "r²SCAN binds monovalent Cu in oxides too weakly against divalent Cu and the metal, by about 0.1 eV for each Cu atom in our test against measurement. So it makes Cu₂O unstable against CuO and Cu, though the real one is stable.", "r²SCAN+rVV10 puts Cu's and Ag's filled d levels too high, so such a compound's gap is typically 0.6 to 1.1 eV too narrow, and can close."], "caution": "Some of these results are doubtful; see the notes after them.", "values": {"refractive_index_at_long_wavelengths": 1.72, "electronic_permittivity": 2.95, "refractive_index_at_589_nm": 1.78, "refractive_index_at_589_nm_by_polarisation": {"across c": 1.77, "along c": 1.79}, "birefringence_at_long_wavelengths": 0.022, "birefringence_at_589_nm": 0.028, "abbe_number": 16, "onset_of_direct_absorption_at_1_per_μm_eV": 3.12, "onset_above_band_gap_eV": 0.37, "onset_of_direct_absorption_at_10_per_μm_eV": 4.21, "direct_absorption_at_589_nm_per_μm": 0, "efficiency_of_an_ideal_solar_cell_0.5_μm_thick_by_direct_absorption_percent": 2.3}, "structure": {"cell": {"a": 5.177, "c": 8.696}, "sites": [["K", "1a", 0, 0, 0], ["K", "4i", 0, 0.5, 0.2497], ["Cu", "1b", 0, 0, 0.5], ["O", "2g", 0, 0, 0.2954], ["S", "1c", 0.5, 0.5, 0]], "relaxed_in": "r²SCAN+rVV10", "starting_structure": "a calculated one, made by putting other elements into a structure from the Materials Project or the Crystallography Open Database and relaxing it with the learned potential PET-OMat"}, "ground_state": {"method": "r²SCAN+rVV10", "program": "dft", "energy_above_hull_meV_per_atom": 4, "magnetic_order": "none"}, "notes_on_the_results": {"notes": ["Every transition is moved up by 1.25 eV, which makes the least direct gap 2.79 eV, as in HSE06. The band gap in HSE06 is 2.75 eV, and without phonons nothing is absorbed between the two.", "The transition across r²SCAN+rVV10's least direct gap, at X, is forbidden or nearly so: its Kane energy 2|p|²/m is under 0.01 eV. The first transition at that point whose mean Kane energy is 1 eV or more lies 1.40 eV higher.", "Direct absorption that is under 1 per μm, but can still matter in a thick piece, begins at the least direct gap of 2.79 eV.", "Some polarisation reaches 1 per μm at 3.08 eV, but from 3.65 to 4.09 eV none does, and only at 4.22 eV do they all. By axis, it is first reached at 4.09 eV across c and 3.08 eV along c. In between, the strongest absorption falls back to 0.20 per μm, at 3.96 eV.", "Up to 10 eV, the mean ε₂, smoothed by 0.1 eV, has peaks of 0.28 at 3.3 eV, 3.7 at 4.5 eV, 3.4 at 7.2 eV and 3.3 at 8.2 eV.", "Sunlight (AM1.5G) offers 3.5 mA/cm² above the band gap of 2.75 eV, of which a film 500 nm thick on a mirror, with no reflection at its front, absorbs 1.1. With only the radiative loss of a perfect absorber with that gap, a film's efficiency would be 2.3%.", "A weaker band lies below the main absorption, and the onset at 1 per μm may be either's."]}, "run_times": {"this_property": ["HSE06 single point (9 atoms, 64 k-points): 13 s on 16 vCPUs (AMD EPYC).", "r²SCAN+rVV10 single point with independent-particle optics (9 atoms, 64 k-points, 84 bands, k·p interpolation between the k-points): 25 s on 4 vCPUs (AMD EPYC).", "r²SCAN+rVV10 single point with independent-particle optics (9 atoms, 64 k-points, 1 k-point for the optics, 17 empty bands): 15 s on 4 vCPUs (AMD EPYC).", "Together these used 6.1 vCPU-minutes."]}}